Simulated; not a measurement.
{"formula": "Sr2RhZrO6", "space_group": "P-1", "property": "magnetic moments under pressure", "method": {"name": "r²SCAN, from cells of slightly less and more volume with the shape and atoms relaxed, at 0 K", "program": "dft", "known_error": "In our tests of r²SCAN on three strongly magnetic metals, the net moment's fall with pressure was within 12% of the measured one in two of them, but three times too small in YFe₂, and in 29 crystals whose d ln m/d ln V was 1 or more, another meta-GGA found no magnetic order in half, and typically differed by a factor of two in the rest."}, "notes": ["The remaining notes are on the crystal's structure and ground state.", "The crystal's structure is within 0.1 Å of space group C2/m.", "Without a U, r²SCAN can turn an insulating oxide or halide with moments into a metal.", "r²SCAN can give a metal moments that are too large, or that the real one lacks, and can choose the wrong order."], "caution": "Some of these results are doubtful; see the notes after them.", "values": {"log_moment_slope_with_log_volume": null, "hydrostatic_bulk_modulus_GPa": null}, "structure": {"cell": {"a": 5.666, "b": 5.664, "c": 5.673, "alpha": 60.14, "beta": 60.51, "gamma": 59.95}, "sites": [["Sr", "2i", 0.2526, 0.2508, 0.2449], ["Rh", "1a", 0, 0, 0], ["Zr", "1h", 0.5, 0.5, 0.5], ["O", "2i", 0.1886, 0.7594, 0.3001], ["O", "2i", 0.2754, 0.7236, 0.7868], ["O", "2i", 0.2726, 0.2174, 0.7826]], "relaxed_in": "r²SCAN", "starting_structure": "a guess, made by putting other elements into another crystal's structure, and relaxing or resizing it with learned potentials"}, "ground_state": {"method": "r²SCAN", "program": "dft", "energy_above_hull_meV_per_atom": 0, "magnetic_order": "ferromagnetic"}, "notes_on_the_results": {"notes": ["Under pressure the cell has a strain that costs next to nothing, so no slope is given.", "Its elastic constants didn't settle whether the structure is mechanically stable, and these results are for it with its symmetry kept.", "The remaining notes are on the crystal's structure and ground state.", "The ground state leaves out spin–orbit coupling, which is strong on Rh, and can change or remove the moments, and with them the order and any gap."]}, "run_times": {"this_property": ["r²SCAN relaxation in a fixed cell, 7 runs (10 atoms, 9×9×9 k-mesh, spin-polarised): from 52 s (3 steps) to 2.4 min (9 steps) on 16 vCPUs (AMD EPYC), summing to 11 min."]}}